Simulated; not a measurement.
{"formula": "TaS2", "space_group": "P6_3/mmc", "property": "phonon spectrum", "method": {"name": "harmonic phonons by finite displacements in r²SCAN+rVV10", "program": "Our DFT code for the forces and phonopy 4.13 for the interpolation, with our own scripts for the force constants and sums", "known_error": "In our tests of r²SCAN, 11 of 136 crystals with a measured structure had an imaginary mode, and in 7 crystals whose lowest mode was at 20i to 73i cm⁻¹, VASP's lay within 9 cm⁻¹ of it."}, "notes": ["The force constants are from frozen waves at 8 distinct wavevectors, on a superlattice that is at least 6 Å across. One 10.5 Å across wasn't run, since it might have passed our limits on one calculation's memory, time or number of runs.", "The k-mesh stands for a supercell 40 Å across, and not the 48 or more that we aim at in a metal, to keep within our limits on one calculation's memory and time.", "In its magnetic state the force constants repeat in a cell 2 times the primitive one, in which modes are counted.", "The electrons are smeared by 0.15 eV, which weakens any anomaly that comes from the Fermi surface.", "The modes are counted in a larger cell than the crystal's primitive one, and each wave holds several of the crystal's own. So Γ, the zone's boundary and a wave that doubles the cell are here the larger cell's, and no frequency counts as the crystal's value at one of those.", "The k-points can move a metal's low modes far: in our tests a denser mesh raised one by half in one metal, and made a large imaginary one real in another.", "The spectrum is that of this magnetic state, and weak moments that the real metal lacks could hide an instability.", "A negative frequency is an imaginary one.", "Wavevectors q are in the reciprocal axes of the conventional cell.", "The values leave out spin–orbit coupling.", "The remaining notes are on the crystal's structure and ground state.", "r²SCAN+rVV10 can give a metal moments that are too large, or that the real one lacks, and can choose the wrong order."], "caution": "Some of these results are doubtful; see the notes after them.", "values": {"has_imaginary_modes": true, "most_imaginary_frequency_cm-1": -61, "most_imaginary_at": "q = (1/4, 0, 1/2), in the larger cell", "highest_frequency_cm-1": 395, "dispersion_in_the_larger_cell_cm-1": {"(ζ, 0, 0)": {"ζ = 0": [0, 0, 0, 19, 19, 19, 19, 27, 27, 32, 33, 46, 90, 91, 93, 93, 105, 106, 108, 108, 117, 117, 131, 131, 221, 221, 221, 222, 234, 234, 237, 237, 253, 254, 256, 257, 274, 274, 274, 274, 283, 285, 285, 286, 296, 296, 303, 303, 306, 306, 313, 313, 323, 325, 327, 331, 331, 333, 352, 352, 358, 359, 366, 369, 378, 380, 381, 383, 383, 389, 394, 395], "ζ = 1/4*": [50, 51, 64, 65, 67, 68, 87, 88, 89, 89, 91, 91, 101, 101, 102, 102, 105, 106, 109, 109, 110, 110, 125, 125, 244, 244, 257, 258, 265, 265, 273, 273, 279, 279, 281, 281, 283, 284, 284, 284, 287, 287, 290, 291, 300, 301, 307, 308, 309, 309, 310, 311, 315, 315, 317, 317, 329, 329, 339, 339, 340, 341, 348, 349, 358, 361, 364, 366, 378, 378, 387, 387], "ζ = 1/2": [93, 93, 93, 93, 100, 100, 106, 106, 106, 106, 108, 108, 108, 108, 109, 109, 118, 118, 120, 120, 131, 131, 131, 131, 254, 254, 254, 254, 261, 261, 270, 270, 282, 282, 283, 283, 285, 285, 286, 286, 305, 305, 306, 306, 313, 313, 313, 313, 322, 322, 324, 324, 326, 326, 330, 330, 331, 331, 333, 333, 352, 352, 352, 352, 358, 358, 359, 359, 380, 380, 383, 383]}, "(ζ, ζ, 0)": {"ζ = 0": [0, 0, 0, 19, 19, 19, 19, 27, 27, 32, 33, 46, 90, 91, 93, 93, 105, 106, 108, 108, 117, 117, 131, 131, 221, 221, 221, 222, 234, 234, 237, 237, 253, 254, 256, 257, 274, 274, 274, 274, 283, 285, 285, 286, 296, 296, 303, 303, 306, 306, 313, 313, 323, 325, 327, 331, 331, 333, 352, 352, 358, 359, 366, 369, 378, 380, 381, 383, 383, 389, 394, 395], "ζ = 1/8*": [-40, -40, 45, 47, 54, 55, 56, 57, 66, 67, 72, 72, 79, 79, 84, 84, 84, 85, 89, 89, 100, 100, 107, 107, 234, 234, 251, 251, 256, 256, 261, 261, 262, 262, 270, 270, 273, 273, 274, 274, 275, 275, 278, 278, 289, 290, 292, 293, 298, 298, 301, 302, 304, 304, 313, 313, 323, 325, 343, 344, 346, 346, 357, 358, 360, 364, 367, 369, 382, 382, 388, 388], "ζ = 1/3*": [40, 40, 73, 73, 76, 76, 84, 84, 96, 96, 104, 104, 105, 105, 105, 105, 111, 111, 126, 126, 134, 134, 137, 137, 252, 252, 265, 265, 280, 280, 287, 287, 290, 290, 292, 292, 293, 295, 296, 296, 300, 300, 302, 302, 308, 308, 308, 308, 312, 312, 315, 316, 317, 317, 319, 320, 328, 328, 331, 333, 339, 339, 343, 343, 353, 355, 359, 361, 376, 376, 384, 385], "ζ = 1/2": [93, 93, 93, 93, 100, 100, 106, 106, 106, 106, 108, 108, 108, 108, 109, 109, 118, 118, 120, 120, 131, 131, 131, 131, 254, 254, 254, 254, 261, 261, 270, 270, 282, 282, 283, 283, 285, 285, 286, 286, 305, 305, 306, 306, 313, 313, 313, 313, 322, 322, 324, 324, 326, 326, 330, 330, 331, 331, 333, 333, 352, 352, 352, 352, 358, 358, 359, 359, 380, 380, 383, 383]}, "(0, 0, ζ)": {"ζ = 0": [0, 0, 0, 19, 19, 19, 19, 27, 27, 32, 33, 46, 90, 91, 93, 93, 105, 106, 108, 108, 117, 117, 131, 131, 221, 221, 221, 222, 234, 234, 237, 237, 253, 254, 256, 257, 274, 274, 274, 274, 283, 285, 285, 286, 296, 296, 303, 303, 306, 306, 313, 313, 323, 325, 327, 331, 331, 333, 352, 352, 358, 359, 366, 369, 378, 380, 381, 383, 383, 389, 394, 395], "ζ = 1/4*": [5, 5, 9, 15, 15, 22, 22, 25, 26, 26, 38, 45, 90, 91, 93, 93, 105, 105, 108, 108, 117, 117, 131, 131, 221, 221, 221, 222, 234, 234, 237, 237, 253, 254, 256, 257, 274, 274, 274, 274, 283, 284, 285, 286, 296, 296, 303, 303, 306, 306, 313, 313, 323, 325, 327, 330, 332, 333, 352, 352, 358, 359, 367, 369, 378, 380, 381, 382, 385, 388, 394, 395], "ζ = 1/2": [10, 10, 10, 10, 17, 17, 25, 25, 25, 25, 42, 42, 91, 91, 93, 93, 105, 105, 108, 108, 117, 117, 131, 131, 221, 221, 222, 222, 234, 234, 237, 237, 253, 253, 256, 256, 274, 274, 274, 274, 284, 284, 286, 286, 296, 296, 303, 303, 306, 306, 313, 313, 324, 324, 329, 329, 332, 332, 352, 352, 358, 358, 368, 368, 379, 379, 381, 381, 387, 387, 395, 395]}}, "density_of_states": {"bin_width_cm-1": 20, "percent_of_modes": [0, 1, 3, 4, 9, 10, 3, 0, 0, 0, 0, 2, 4, 10, 12, 12, 8, 9, 5, 4], "percent_imaginary": 0.7}, "mean_frequency_cm-1": null, "zero_point_energy_meV_per_atom": null, "vibrational_entropy_J_per_K_mol_atoms": null, "isochoric_heat_capacity_J_per_K_mol_atoms": null}, "structure": {"cell": {"a": 3.344, "c": 23.96}, "sites": [["Ta", "2a", 0, 0, 0], ["Ta", "2b", 0, 0, 0.25], ["S", "4f", "1/3", "2/3", 0.0637], ["S", "4f", "1/3", "2/3", 0.6854]], "relaxed_in": "r²SCAN+rVV10", "starting_structure": "a calculated one from the Materials Cloud three-dimensional crystals database, as copied in the data set Massive Atomic Diversity"}, "ground_state": {"method": "r²SCAN+rVV10", "program": "our DFT code", "energy_above_hull_meV_per_atom": 0, "magnetic_order": "antiferromagnetic", "kind_of_order_is_decided_in_this_method": false}, "notes_on_the_results": {"notes": ["The imaginary modes weren't calculated again with more k-points, although too few can make one where the bands are steep.", "There are imaginary modes at 2 of the 8 wavevectors that were calculated. The lowest calculated mode is 61i cm⁻¹ at q = (1/4, 0, 1/2). It has 93% of its kinetic energy on Ta, and moves the atoms mostly perpendicular to c. Ta moves furthest. So in r²SCAN the crystal would distort at 0 K, but that functional can invent such a mode in a magnetic metal. In our test it gave a stable ferromagnet (hcp Co) a mode of about 250i cm⁻¹ in two codes, where PBEsol has a real one at 266 cm⁻¹.", "At Γ the optical modes are at 19, 19, 19, 19, 27, 27, 32, 33, 46, 90, 91, 93, 93, 105, 106, 108, 108, 117, 117, 131 (×2), 221, 221, 221, 222, 234, 234, 237, 237, 253, 254, 256, 257, 274 (×2), 274 (×2), 283, 285, 285, 286, 296, 296, 303, 303, 306 (×2), 313, 313, 323, 325, 327, 331, 331, 333, 352, 352, 358, 359, 366, 369, 378, 380, 381, 383, 383, 389, 394 and 395 cm⁻¹.", "On the zone's boundary, where a wave doubles the cell, the lowest mode at each point is 61i cm⁻¹ at q = (1/4, 0, 1/2), 60i cm⁻¹ at q = (1/4, 0, 0), 10 cm⁻¹ at q = (0, 0, 1/2), 48 cm⁻¹ at q = (1/4, 1/4, 0), 48 cm⁻¹ at q = (1/4, 1/4, 1/2), 93 cm⁻¹ at q = (1/2, 0, 0) and 93 cm⁻¹ at q = (1/2, 0, 1/2).", "The sums over the modes don't count as values, since they need every mode to be real. With every imaginary mode, which is 0.7% of all, taken as a real one of the same size, the sums over the zone give a mean frequency of 237 cm⁻¹, a zero-point energy of 44.0 meV per atom, and at 298 K an entropy of 27.5 and a heat capacity of 22.0 J/(K·mol of atoms). The lowest gap in the spectrum runs from 148 to 220 cm⁻¹.", "The forces are those of its calculated antiferromagnetic order at 0 K.", "The dispersion's lines are in the reciprocal axes of the conventional cell, and run from Γ up to the wave that doubles the cell in which modes are counted, so each point also has the modes that are folded onto it. A point with * is interpolated, which is least sure for the lowest branches, and can make a real mode imaginary. On a superlattice under 10 Å across, a low mode with * can be off by half or more, as one was in our test of HfVGe. The moments make some equivalent directions unlike. Each line is only one of those, and its indices don't say which.", "The remaining notes are on the crystal's structure and ground state.", "The magnetic order is undecided, since the states that were compared may fill their orbitals differently."]}, "run_times": {"this_property": ["Our DFT code, r²SCAN+rVV10 single point, 37 runs (48 atoms, 72 k-points, spin-polarised): 64 s to 5.7 min each on 16 vCPUs (AMD EPYC), summing to 1.9 h.", "Our DFT code, r²SCAN+rVV10 single point, 62 runs (96 atoms, 36 k-points, spin-polarised): 1.9 to 5.5 min each on 32 vCPUs, summing to 3.0 h.", "phonopy, phonon spectrum and thermal properties from given force constants (24 atoms): 3 s on 4 vCPUs (AMD EPYC).", "phonopy, phonon density of states from given force constants (24 atoms): 2 s on 4 vCPUs (AMD EPYC).", "phonopy, phonon dispersion from given force constants (24 atoms): 2 s on 4 vCPUs (AMD EPYC).", "Together these used 126 vCPU-hours."]}}